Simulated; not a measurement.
{"formula": "Sc4In2O9", "space_group": "P-3c1", "property": "point defect", "of": {"defect": "In vacancy"}, "method": {"name": "r²SCAN supercell at one k-point, searched from several starting structures in PBEsol, corrected for its size, and set against HSE06's band edges", "program": "VASP 6.6.1, with our DFT code for the band edges and the permittivity, and pydefect 0.10.1 for the correction", "known_error": "This sort of defect wasn't checked systematically, but donors' levels deeper than 0.1 eV were 0.4 eV from measured ones on average, and anion vacancies' 0.6 eV, and localised holes were up to 0.8 eV too deep; formation energies were 0.5 eV off for Schottky and Frenkel pairs, nearly all in halides, and a like calculation of neutral oxygen vacancies was 0.8 eV off."}, "notes": ["Charges from +3 to −3 were calculated, in a supercell of 120 atoms whose images lie 10.8 Å apart. There, at one mean-value k-point, away from Γ, VASP relaxed 54 defect structures with PBEsol, and then, with r²SCAN, the best at each charge that the defect held. A relaxation stops, often at its first step in the second functional, once it is predicted to gain under 4 meV more in the first or 8 meV in the second, and that gain is counted. One that runs out of steps may have up to 50 meV left. The size correction (after Kumagai and Oba) uses a static permittivity of 15.8 to 17.3 by axis.", "At a charge of −1 or above, the vacancy's holes can bond the anions around it in many ways. So further starting structures brought those anions together, or moved one towards the empty site. The most promising new structures, if any, were also relaxed in r²SCAN, and count where it finds them clearly lower. A still lower one isn't ruled out.", "The remaining notes are on the crystal's structure and ground state.", "The gap in r²SCAN is typically 20 to 30% too narrow, by our tests."], "caution": "Some of these results are doubtful; see the notes after them.", "structure": {"cell": {"a": 5.382, "c": 14.412}, "sites": [["Sc", "4d", "1/3", "2/3", 0.022], ["Sc", "4d", "1/3", "2/3", 0.3116], ["In", "4c", 0, 0, 0.1426], ["O", "6f", 0.3069, 0, 0.25], ["O", "12g", 0.0339, 0.3764, 0.9177]], "relaxed_in": "r²SCAN", "starting_structure": "a calculated one from the Alexandria database"}, "values": {"host_band_gap_eV": 5.43, "stable_charges": null, "transition_levels": [{"charges": "+2/+1", "above_valence_band_eV": 1.09, "below_conduction_band_eV": 4.34}, {"charges": "+1/0", "above_valence_band_eV": 1.22, "below_conduction_band_eV": 4.2}, {"charges": "0/-1", "above_valence_band_eV": null, "below_conduction_band_eV": null}, {"charges": "-1/-2", "above_valence_band_eV": null, "below_conduction_band_eV": null}, {"charges": "-2/-3", "above_valence_band_eV": 1.83, "below_conduction_band_eV": 3.6, "kind": "hole localised at the defect"}], "formation_energy_with_fermi_level_at_valence_band_top_eV": {"+2": 3.52, "+1": 4.61, "0": 5.83, "-1": null, "-2": 8.35, "-3": 10.18}, "formation_energy_with_fermi_level_in_mid_gap_eV": 2.04, "growth_for_these_energies": {"favours_the_defect": "most", "chemical_potentials_from_elements_at_0_K_eV": {"In": -2.98}, "in_equilibrium_with": ["the phases into which the crystal would decompose, in its place", "O₂ gas at 1000 K and 1 bar", "solid In₂O₃ from the Materials Project"]}, "opposite_growth": {"chemical_potentials_from_elements_at_0_K_eV": {"In": -0.03}, "in_equilibrium_with": ["the phases into which the crystal would decompose, in its place", "solid In₂O₃ from the Materials Project", "solid InO from Alexandria"], "adds_to_formation_energy_eV": 2.95}, "unpaired_electrons": {"+2": 1, "+1": 2, "0": 1, "-1": 0, "-2": 1, "-3": 0}, "capture_of_a_carrier": {"charge_before": -2, "captures": "electron", "zero_phonon_line_eV": 3.6, "relaxation_energy_eV": 1.24, "mean_phonon_energy_meV": 62, "huang_rhys_factor": 19.9, "classical_barrier_to_nonradiative_capture_eV": 1.12, "emission_peak_if_radiative_eV": 2.36, "emission_width_at_300_K_eV": 0.72}}, "ground_state": {"method": "r²SCAN", "program": "our DFT code", "energy_above_hull_meV_per_atom": 45, "magnetic_order": "none"}, "notes_on_the_results": {"notes": ["Aligned by the mean electrostatic potential, HSE06's valence-band top lies 0.68 eV below r²SCAN's, and its conduction-band bottom 0.30 eV above r²SCAN's, whose gap is 4.44 eV with the supercell's settings. Unless it is said below, a deep level stays put while those edges move, so its depth changes by that edge's shift.", "The charges' crossing (0/−3) lies 1.45 eV above the valence-band top. At the level (−2/−3) the hole is localised on a single O (one with 3 Sc neighbours). Its energy is taken from the orbital that it empties, in the distorted cell with that orbital filled, since r²SCAN would spread it out, and moves with the valence-band top from r²SCAN to HSE06.", "At a charge of −3, its 6 nearest O (at first 2.13 to 2.26 Å away) move about 0.2 Å outwards. At a charge of 0, with one unpaired electron and 83% of the atoms' spin on two O, one O atom nearby moves 1.2 Å, and then has 1 O at 1.37 Å, while one other O atom moves 0.6 Å. At a charge of +1, with two unpaired electrons and 71% of the atoms' spin on two O, one O atom nearby moves 2.1 Å, into the empty site, and then has 1 O at 1.30 Å. At a charge of +2, with one unpaired electron and 86% of the atoms' spin on three O, one O atom nearby moves 2.1 Å, into the empty site, and then has 2 O at 1.34 to 1.41 Å. At a charge of −2 the defect has the localised hole. 67% of its orbital is on one O, with 17% on another O nearby. The first O's 3 bonds to Sc, of 1.96 to 2.06 Å, lengthen by between 0.09 and 0.13 Å.", "These energies put the crystal 45 meV per atom above its competing phases of other formulas, so it is taken as level with them, which narrows the chemical potentials' range or fixes them.", "At a charge of −2 the defect can capture an electron from the conduction-band bottom, which frees 3.60 eV. The atoms then move, by 2.0 amu^½ Å in mass-weighted distance, and give 1.24 eV to phonons, so the emission peaks at 2.36 eV. Of that relaxation, 0.30 eV is the correction for the cell's size, mostly for the ions' polarisation beyond it. The motion and its forces are only those within the cell. By the forces that set off that motion, the phonons' mean energy is 62 meV, and so the Huang–Rhys factor is 20. That makes the band 0.65 eV wide at half its height in the cold, and 0.72 eV at 300 K. The two states' parabolas cross 1.1 eV up, which is the classical barrier to capture without light. Any error in HSE06's gap passes into these energies. Stiff modes rule the phonons' mean energy, so the Huang–Rhys factor is a lower bound. The electron is taken from its band's edge, though by this method it first traps itself in this crystal, by perhaps 0.29 eV, which would lower the zero-phonon line by as much. In our tests in GaN, this method's emission peaks were 0.15 to 0.9 eV too low.", "These further numbers aren't settled. A state at a charge of +3 isn't counted, since this method can't put a further, loosely held hole on the same footing as the trapped first one. If it is counted, then by r²SCAN's own states, at +3, +2, +1, 0, −1, −2 and −3, without the trapped one, (+3/+2) lies 0.24 eV above the valence-band top.", "The closed shell at a charge of −1 came out unstable beside a stable open one, from whose structure it wasn't started. So a lower form or spin of it may have been missed, and its energy and levels aren't settled. With the Fermi level at the valence-band top, Sc on In's site and a distant vacancy of Sc together cost 1.4 eV less, so there this vacancy may turn into such a pair. By this method a hole also traps itself in the perfect crystal, by 0.41 eV, so no more than the rest of its depth binds it to the defect.", "These numbers aren't settled, and are only for information. The charges that came out stable are +2, +1, 0, −2 and −3. With the Fermi level at the valence-band top, the formation energy came out at 7.29 eV at a charge of −1. Counted from the valence-band top, the runs put the level (0/−2) at 1.26 eV.", "O₂ is taken as no richer than at 1000 K and 1 bar, and all else is at 0 K. With the Fermi level less than 2.03 eV below the conduction-band bottom its energy is below zero, so it would form until it had pushed the Fermi level back.", "The charge +1 is stable by only 0.07 eV, which is within this method's error, so it may not be stable at all. Its structure at a charge of −1 isn't described here, and may differ by bonds that are broken or made. Each charge's spin was chosen at a k-point that splits degenerate levels, and in PBEsol unless another came close there, so a higher one may be the true one. Only the nearest neighbours are listed, so longer bonds may be left out. HSE06 often makes so wide a gap too narrow, by a few tenths of an eV or, in the widest, by over 2 eV, so levels may lie further from one edge or both than is given, and one just inside the true gap may be missed. The edges' error also passes into the formation energies of charged states, and of those with a shallow or localised carrier."]}, "run_times": {"this_property": ["Our DFT code, r²SCAN single point (30 atoms, 36 k-points): 14 s on 4 vCPUs (Intel Xeon).", "Our DFT code, HSE06 single point (30 atoms, 36 k-points): 87 s on 16 vCPUs (AMD EPYC).", "Our DFT code, r²SCAN single point with band energies (30 atoms, 72 k-points, bands at 4 k-points): 19 s on 4 vCPUs (AMD EPYC).", "Our DFT code, r²SCAN DFPT Γ-point phonons, permittivity and Born charges with their ground state (30 atoms, 36 k-points, further k-points of its own for the field's response): 64 s on 16 vCPUs (AMD EPYC).", "pydefect, finite-size charge corrections, 67 runs: 2 to 6 s each on 4 vCPUs, summing to 2.7 min.", "Its runs, timed or not, include those on the perfect crystal, and any on an element, but not those behind its hull of competing phases."]}}